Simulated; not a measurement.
{"formula": "Cs2GaH3P4O14", "space_group": "P2_1/c", "property": "effective masses", "method": {"name": "r²SCAN without spin–orbit coupling or phonons, as the bare bands' conductivity masses, averaged over each edge's carriers at 300 K", "program": "The DFT code and BoltzTraP2 26.3.1", "known_error": "We have no test on bands as narrow as its holes', whose masses depend strongly on the functional, and whose real carriers often hop as small polarons, while in our tests the electrons' masses of 12 semiconductors were 8% off HSE06's."}, "notes": ["A carrier's mass is the harmonic mean over directions.", "The distance to the next band is the least at one k-point, among the states within 0.1 eV of the edge.", "A density-of-states mass gives the effective density of states at 300 K, and can lie under the conductivity mass where a band isn't parabolic.", "The remaining notes are on the crystal's structure and ground state.", "The gap in r²SCAN is typically 20 to 30% too narrow, by our tests."], "structure": {"cell": {"a": 5.089, "b": 7.976, "c": 17.003, "beta": 100.11}, "sites": [["Cs", "4e", 0.0214, 0.0936, 0.6356], ["Ga", "2a", 0, 0, 0], ["H", "2d", 0.5, 0, 0.5], ["H", "4e", 0.3443, 0.6869, 0.2321], ["P", "4e", 0.3364, 0.5671, 0.6746], ["P", "4e", 0.4683, 0.2241, 0.958], ["O", "4e", 0.1254, 0.0213, 0.1159], ["O", "4e", 0.2085, 0.7273, 0.7064], ["O", "4e", 0.2, 0.2055, 0.9841], ["O", "4e", 0.3032, 0.6409, 0.4864], ["O", "4e", 0.4382, 0.1395, 0.8714], ["O", "4e", 0.4726, 0.0374, 0.2424], ["O", "4e", 0.474, 0.5899, 0.0545]], "relaxed_in": "r²SCAN", "starting_structure": "a measured one from the Crystallography Open Database"}, "values": {"electron_mass_mₑ": 0.51, "electron_masses_by_direction_mₑ": {"at 2° from the normal to the bc plane": 0.47, "along b": 0.53, "at 2° from c": 0.55}, "electron_density_of_states_mass_mₑ": 0.51, "effective_density_of_conduction_states_at_300_K_per_cm3": 9.1e+18, "conduction_bottom_at": "Γ", "distance_to_the_next_conduction_band_eV": 0.35, "hole_mass_mₑ": 11, "hole_masses_by_direction_mₑ": {"along b": 6.7, "at 24° from [101]": 13, "at 31° from a": 24}, "hole_density_of_states_mass_mₑ": 8.2, "effective_density_of_valence_states_at_300_K_per_cm3": 5.9e+20, "valence_top_at": "Γ", "distance_to_the_next_valence_band_eV": 0.0}, "ground_state": {"method": "r²SCAN", "program": "dft", "energy_above_hull_meV_per_atom": 0, "magnetic_order": "none"}, "run_times": {"this_property": ["r²SCAN single point with band energies, 6 runs (48 atoms, 16 k-points): from 21 s (bands at 30 k-points) to 94 s (bands at 320 k-points) on 16 vCPUs (AMD EPYC), summing to 5.6 min.", "BoltzTraP2, band interpolation and Boltzmann transport (48 atoms, 12 bands, 486 irreducible k-points): 15 s on 4 vCPUs (AMD EPYC).", "Together these used 90 vCPU-minutes."]}}